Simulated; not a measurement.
{"formula": "MgMnGa4Se8", "space_group": "P-4", "property": "refractive index and optical absorption", "method": {"name": "r²SCAN+rVV10 by independent particles, moved to HSE06's gap, without excitons, local fields, phonons or spin–orbit coupling", "program": "dft", "known_error": "We have no test on magnets, and in our tests on 54 other crystals with direct gaps over 1.2 eV, it missed the refractive index measured below the gap by 3% on average."}, "notes": ["In a magnet one shift for all transitions is crude, and those within an ion's own shell, which colour many such crystals, are missing.", "The onsets share the error of HSE06's gap. In our tests on eight chalcogenides of divalent manganese, HSE06 missed the measured gap by 0.3 eV on average, and was about 1 eV too narrow in the one oxide.", "The remaining notes are on the crystal's structure and ground state.", "Without a U, the gap in r²SCAN+rVV10 of a compound with moments on an open d shell can be several times too narrow.", "r²SCAN+rVV10 can choose the wrong magnetic order, or give one to a crystal that really has none."], "caution": "Some of these results are doubtful; see the notes after them.", "structure": {"cell": {"a": 5.685, "c": 10.767}, "sites": [["Mg", "1a", 0, 0, 0], ["Mn", "1d", 0.5, 0.5, 0.5], ["Ga", "1b", 0, 0, 0.5], ["Ga", "1c", 0.5, 0.5, 0], ["Ga", "2g", 0, 0.5, 0.2508], ["Se", "4h", 0.2327, 0.2484, 0.634], ["Se", "4h", 0.2537, 0.73, 0.8636]], "relaxed_in": "r²SCAN+rVV10", "starting_structure": "a calculated one, made by putting other elements into a structure from the Materials Project or the Crystallography Open Database and relaxing it with the learned potential PET-OMat"}, "values": {"refractive_index_at_long_wavelengths": 2.48, "electronic_permittivity": 6.17, "refractive_index_at_589_nm": 2.65, "birefringence_at_long_wavelengths": 0.002, "birefringence_at_589_nm": 0.004, "abbe_number": 11, "onset_of_direct_absorption_at_1_per_μm_eV": 2.91, "onset_above_band_gap_eV": 0.07, "onset_of_direct_absorption_at_10_per_μm_eV": 3.4, "direct_absorption_at_589_nm_per_μm": 0, "efficiency_of_an_ideal_solar_cell_0.5_μm_thick_by_direct_absorption_percent": 5.6}, "ground_state": {"method": "r²SCAN+rVV10", "program": "dft", "energy_above_hull_meV_per_atom": 0, "magnetic_order": "antiferromagnetic"}, "notes_on_the_results": {"notes": ["Every transition is moved up by 0.62 eV, which makes the least direct gap 2.84 eV, as in HSE06. That is also its band gap.", "The transition across r²SCAN+rVV10's least direct gap is allowed: its Kane energy 2|p|²/m is 1.59 eV, as a mean over polarisations (0.00 across c and 4.8 along c). Another strong transition lies only 0.10 eV higher, and isn't counted.", "Some polarisation reaches 1 per μm at 2.87 eV, and at 2.97 eV all of them do, a spread of 0.11 eV. By axis, it is first reached at 2.94 eV across c and 2.87 eV along c.", "Up to 10 eV, the mean ε₂, smoothed, has a peak of 10 at 6.4 eV.", "Sunlight (AM1.5G) offers 2.8 mA/cm² above the band gap of 2.84 eV, of which a film 500 nm thick on a mirror, with no reflection at its front, absorbs 2.4. With only the radiative loss of a perfect absorber with that gap, a film's efficiency would be 5.6%.", "The order of its spins splits polarisations that the given structure makes alike, so the spread of the onsets is unsure, and the birefringence may owe something to that order."]}, "run_times": {"this_property": ["HSE06 single point with band energies (28 atoms, 12 k-points, bands at 5 k-points, spin-polarised): 2.9 min on 32 vCPUs (AMD EPYC).", "r²SCAN+rVV10 single point with independent-particle optics, 2 runs (28 atoms, 64 k-points, spin-polarised): 2.4 min (1 k-point for the optics, 59 empty bands) and 70 min (137 empty bands) on 16 vCPUs (AMD EPYC).", "Together these used 21 vCPU-hours."]}}